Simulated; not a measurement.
{"molecule": "Nb(NtBu)(OH)3", "what": "The cross section and rate for the ionisation of (tert-butylimido)trihydroxoniobium by electrons, with its polarisability, in the gas", "formula": "C4H12NNbO3", "ligands": {"NtBu": "tert-butylimido", "OH": "hydroxo"}, "about": "Each species is calculated as one molecule in vacuum, in its lowest form found. Molecules are chosen to fill series, and some have never been made.", "series": ["The ions of Nb(NtBu)X3, in the gas", "The ions of Nb(NtBu)(OH)ₙ, in the gas"], "method": {"structure": "The lowest form found of the neutral, a singlet, from starts that the learned potential OrbMol-v2 proposed. It was relaxed in ωB97X-D3(BJ), in PySCF.", "cross_section": "The binary-encounter-Bethe (BEB) model of Kim and Rudd (Phys. Rev. A 50, 3954), a formula with no fitted constant, on the binding and kinetic energies of Hartree–Fock orbitals from PySCF 2.15.1. Those are in def2-TZVP. The level with the largest share (100%) of the orbital that ωB97X-D3(BJ)'s ion lacks is moved to ωB97M-V's vertical ionisation energy, as is any that lies above that, and the others keep Hartree–Fock's energies, which are often too deep. The rates depend strongly on those levels, so they're rougher than the peak. It's the total over all the ions that a collision gives, but leaves out excitation followed by autoionisation. Orbitals of like energies are listed together. Atoms beyond Ne have that basis uncontracted, and SBKJC core potentials, after Huo and Kim (Chem. Phys. Lett. 319, 576). Ionisation from those cores is left out.", "on_G₀W₀'s_levels": "The same sum, on ωB97X-D3(BJ)'s orbitals in that basis, with their binding energies from PySCF's G₀W₀ (density-fitted, by analytic continuation), and with no level moved. Each estimates a band of the photoelectron spectrum, without spin–orbit coupling, though beyond about 20 eV a real band often breaks up into satellites. Levels that DFT puts deeper than 40 eV only keep DFT's energies, and are marked so. A level's make-up is Löwdin's, in the free atoms' orbitals.", "dipole_and_polarisability": "ωB97M-V without its VV10 term, in PySCF, with all electrons in x2c-TZVPPall and diffuse functions. The polarisability is the electronic part alone, from the dipole in small static fields."}, "checks_against_measurements": ["On 1 measured peak cross section of a transition metal's compound, BEB on Hartree–Fock's levels is off by 0.30 Å² (2.0%), but that is too few to judge. BEB on G₀W₀'s levels is off by 9.7%.", "The rates, and the cross sections away from the peak, aren't checked.", "On 23 measured first photoelectron bands of transition metals' compounds (mostly closed shells), G₀W₀ is off by a mean of 0.25 eV (2.6%) and at most 0.7 eV, which passes the limit of 5% that was set beforehand. Their deeper levels aren't checked.", "On 16 measured polarisabilities (of hydrides, halides, three metallocenes and OsO4), ωB97M-V is off by a mean of 0.31 Å³ (3.6%), which passes the limit of 6% that was set beforehand, as do its trends. It had no case like this one, so this counts as unchecked."], "vertical_ionisation_energy_eV": {"ωB97M-V": 9.24, "PBE0-D3(BJ)": 9.08, "r²SCAN-D4": 8.95, "B2GP-PLYP-D3(BJ)": 9.47}, "Hartree–Fock_orbitals_[binding_eV,kinetic_eV,electrons]": [[10.4, 43.0, 4, "moved to the ionisation energy"], [13.1, 60.4, 2], [13.3, 33.5, 4], [13.4, 60.1, 4], [13.5, 45.3, 2], [14.1, 28.4, 2], [14.7, 51.0, 6], [15.0, 30.0, 4], [16.6, 27.1, 4], [17.0, 33.7, 2], [18.4, 52.8, 6], [20.0, 41.8, 2], [25.5, 34.7, 4], [26.6, 47.9, 2], [31.4, 42.2, 2], [35.1, 74.5, 6], [48.1, 45.3, 6], [77.3, 31.0, 2], [305.7, 435.9, 8], [422.8, 601.9, 2], [559.1, 794.4, 6]], "BEB_cross_section_Å²": {"10 eV": 0.198, "12 eV": 0.743, "15 eV": 2.1, "20 eV": 6.43, "30 eV": 13.3, "50 eV": 19.4, "70 eV": 21.2, "100 eV": 21.2, "200 eV": 17.5, "500 eV": 10.6, "1000 eV": 6.49}, "its_peak": {"eV": 83, "Å²": 21.4}, "BEB_rate_coefficient_for_Maxwellian_electrons_m³_per_s": {"kT = 2 eV": {"value": 4.2e-16, "with_the_methods'_highest_and_lowest_ionisation_energies": [3.8e-16, 4.9e-16]}, "kT = 3 eV": {"value": 3.4e-15, "with_the_methods'_highest_and_lowest_ionisation_energies": [3.2e-15, 3.7e-15]}, "kT = 5 eV": {"value": 2.3e-14, "with_the_methods'_highest_and_lowest_ionisation_energies": [2.3e-14, 2.5e-14]}, "kT = 10 eV": {"value": 1.3e-13, "with_the_methods'_highest_and_lowest_ionisation_energies": [1.3e-13, 1.3e-13]}}, "on_G₀W₀'s_levels": {"G₀W₀_levels_[binding_eV,kinetic_eV,electrons,make-up]": [[9.5, 45.6, 4, "54% N 2p"], [11.2, 62.4, 2, "99% O 2p"], [11.4, 61.5, 4, "97% O 2p"], [12.0, 52.4, 2, "52% O 2p"], [12.4, 34.5, 4, "63% C 2p, 26% H 1s"], [12.8, 52.8, 4, "72% O 2p, 21% Nb 4d"], [12.9, 46.4, 2, "34% O 2p, 25% C 2p"], [13.3, 29.2, 2, "57% C 2p, 41% H 1s"], [14.1, 28.0, 4, "57% C 2p, 34% H 1s"], [15.4, 28.0, 4, "65% C 2p, 24% H 1s"], [15.5, 36.0, 2, "44% C 2p"], [16.5, 54.0, 6, "67% O 2p"], [17.8, 42.5, 2, "30% C 2p, 21% H 1s"], [22.5, 35.6, 4, "47% C 2s, 32% H 1s"], [22.6, 48.4, 2, "33% N 2s, 23% C 2s"], [26.7, 42.4, 2, "48% C 2s, 21% N 2s"], [30.0, 75.1, 6, "73% O 2s"], [42.5, 45.0, 6, "93% Nb 4p", "DFT's"], [67.5, 31.1, 2, "95% Nb 4s", "DFT's"], [279.8, 435.5, 8, "99% C 1s", "DFT's"], [391.5, 601.3, 2, "100% N 1s", "DFT's"], [522.6, 793.8, 6, "100% O 1s", "DFT's"]], "BEB_cross_section_Å²": {"10 eV": 0.108, "12 eV": 0.715, "15 eV": 3.17, "20 eV": 8.54, "30 eV": 16.2, "50 eV": 22.9, "70 eV": 24.6, "100 eV": 24.4, "200 eV": 19.8, "500 eV": 11.9, "1000 eV": 7.27}, "its_peak": {"eV": 80, "Å²": 24.8}, "BEB_rate_coefficient_for_Maxwellian_electrons_m³_per_s": {"kT = 2 eV": 5.1e-16, "kT = 3 eV": 4.4e-15, "kT = 5 eV": 3e-14, "kT = 10 eV": 1.6e-13}, "agreement": "Its first level, at 9.53 eV, is 3% above ωB97M-V's vertical ionisation energy. Its peak is 15% above that on Hartree–Fock's levels, and its rate at kT = 3 eV is 29% above theirs."}, "in_ωB97M-V": {"dipole_moment_D": 3.28, "mean_polarisability_Å³": 16.8}, "atoms_in_ωB97X-D3(BJ)_Å": "Nb 0.000 0.000 0.000; C 3.154 2.338 -0.465; C 2.728 1.081 -1.235; C 3.793 -0.016 -1.097; C 2.495 1.415 -2.715; N 1.489 0.593 -0.673; H 3.300 2.103 0.601; H 4.098 2.742 -0.865; H 2.380 3.118 -0.546; H 3.478 -0.925 -1.632; H 3.944 -0.271 -0.037; H 4.756 0.319 -1.516; H 1.716 2.187 -2.816; H 2.169 0.518 -3.264; H 3.420 1.792 -3.182; O -1.336 0.020 -1.372; H -1.268 0.295 -2.289; O -0.512 1.144 1.449; H -0.074 1.924 1.797; O 0.284 -1.787 0.627; H 1.079 -2.325 0.606", "run_times": ["ωB97X-D3(BJ) relaxations of a neutral species, with its vibrations, and its single points in four functionals and with spin–orbit coupling, and its ions at that structure, its Hartree–Fock orbitals and its dipole in small fields, in PySCF (21 atoms): 1,874 s on 8 vCPUs (AMD EPYC).", "ωB97X-D3(BJ) single points of a neutral and its cation, with the neutral's Hartree–Fock orbitals and G0W0 levels, in PySCF (21 atoms): 206 s on 8 vCPUs (AMD EPYC)."]}